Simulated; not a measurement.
{"property": "core-level binding energies and their shifts (XPS)", "surface": "bare Ru(0001)", "species": "Hf(OMe)4 (tetramethoxohafnium), adsorbed whole. Its Hf is bonded to 1 Ru of the surface; 3 of its O are each bonded to 1 Ru of the surface.", "structure_from": "r²SCAN+rVV10 in our DFT code relaxed it, after a search with a learned potential. It's the lowest structure found in which the adsorbate stays whole, and its reactions, which may lead lower, weren't searched for. In that functional it lies at -2.93 eV from the clean slab and the free adsorbate.", "series": ["Core levels after adsorption of compounds of Hf on bare Ru(0001), changing the ligands", "Core levels after adsorption of Hf(OMe)4 on the close-packed faces of bare metals, changing the metal", "Core levels after adsorption of Hf(OMe)4 on the metals, nitrides and oxides that meet in selective deposition, changing the surface", "Core levels after adsorption of Hf(OMe)4 on Ru(0001), changing how the surface is ended"], "slab": "The slab was cut from the bulk crystal, with 4 atomic layers. The lowest 2 are held at the bulk's places. Here its cell has 64 Ru, Hf, 4 C, 4 O and 12 H in all, on 1.01 nm², which makes 0.99 of the added species per nm².", "definition": "A binding energy is the energy that takes one electron out of that atom's core shell, with the other electrons relaxed and the nuclei held, as in the main line of an X-ray photoelectron spectrum (XPS). It counts from the Fermi level. For a shift from a gas, the clean face's work function is added. A shift is this line less the other, so that a positive one is a higher binding energy. Its initial-state part is the change in the depth of the shell's Kohn–Sham level without a hole, and its final-state part is the rest, which is negative where the hole is better screened. Satellites, multiplets and vibrations are left out.", "method": "Plane-wave PAW DFT in VASP 6.6.1, in r²SCAN, RPBE and PBEsol, all on that one structure, with a cutoff of 450 eV, real-space projectors, Gaussian smearing of 0.15 eV, a shifted 3×3 mesh, and the Coulomb kernel cut off across the vacuum. The PAW files are Ru, Hf_sv_GW, C, O and H. Each energy is the difference of two self-consistent total energies, with and without the hole (ΔSCF). The hole is spherical and has no spin, and the rest of the core is frozen. The runs have no spin. The electron goes to the Fermi level. Our own classical correction, for a charge and its mirror image with the calculated dipole, takes out the repulsion of the hole's periodic images. Charges are Bader's, from critic2, and count the hole's own. They're only a rough guide to a shift, since a hole makes its atom's basin swell, and the border between two atoms of one element moves easily. So a species' gain of Bader electrons overstates what the hole draws from the slab, most of all where its atom is bonded to the surface. A bond here is a distance within about 0.4 Å of the sum of two covalent radii.", "scale": "The calculation gives only differences, so each functional is made to match one measured line of each element, which no shift depends on: Hf 4f7/2 at 14.2 eV from the Fermi level in hafnium (as given by the X-Ray Data Booklet); O 1s at 539.9 eV in H2O gas (as given by Ozaki et al., 2016); C 1s at 290.84 eV in CH4 gas (as given by Wang and Chong, 2025); Ru 3d5/2 at 280 eV from the Fermi level in ruthenium (as given by the X-Ray Data Booklet).", "known_errors": "Our lab check was on faces of metals, clean and with atoms or small molecules. r²SCAN missed 19 measured shifts of the substrate's own top atoms by 0.07 eV on average, or 20% of their mean size (RPBE by 0.06 eV and PBEsol by 0.06 eV), and by 0.1 at most, and had the right sign in 15 of the 15 of 0.2 eV or more. It missed 34 binding energies by 0.20 eV on average, or 0.05% (RPBE by 0.26 eV and PBEsol by 0.27 eV), and by 0.7 at most. In a change of those from one species or surface to another it missed by 0.29 eV, or 23% of the changes' mean size. That met our own marks. It had no case like this one, with such a species on this sort of substrate, so these values' errors may be larger. A transition metal's own line in a compound is less sure: r²SCAN missed 6 measured shifts of Ti, Cr, Fe and Co between gases by 0.45 eV on average, or 18% (HSE06 by 0.30 eV). The scale of Hf is set in a metallic crystal, and carries over to other materials less well. On such scales r²SCAN's binding energies of gases were off from measurements by -0.1 to +0.1 eV for Sn, -1.2 to -0.3 eV for Ti, -1.1 to -0.3 eV for Cr, +0.3 to +0.4 eV for Fe and +0.2 to +0.9 eV for Co (at most 0.3%), and no other element was tested. A distance between such a line and another element's has that error too, and shifts between like compounds should be surer. On the molecules by which we chose the PAW files, r²SCAN's shifts differed on average from those of all-electron PySCF, whose whole core relaxes, by 0.04 eV for Hf (2%; 3 molecules; 0.25 eV in the final-state part alone), 0.03 eV for O (2%; 8 molecules; 0.05 eV in the final-state part alone), 0.05 eV for C (1%; 10 molecules; 0.03 eV in the final-state part alone) and 0.34 eV for Ru (5%; 3 molecules; 0.07 eV in the final-state part alone). In tests on Al, Cu or Ru, a line moved by 0.02 eV on average and 0.07 at most with the holes twice as far apart, at the same coverage (6 holes, in PBEsol); by 0.01 eV on average and 0.02 at most with a finer k-mesh (6 holes, in PBEsol); by 0.04 eV on average and 0.14 at most with a cutoff of 600 eV and exact projectors (6 holes, in r²SCAN). At the top of a tall species the holes' distance moved one by 0.11 eV. No thicker slab of a metal was tested. No shift of a surface species from a free molecule was checked against measurements, and such a one also has the error of the face's vacuum level. The lines are for this coverage, and include the field of the species in the other cells. In three PBEsol tests outside metals, a quarter of the coverage moved a line by 0.14 to 0.37 eV, or 14 to 27% of the species' change to the vacuum level. A line also depends on its structure: bonds 0.02 Å shorter moved one molecule's Hf 4f by 0.22 eV.", "substrate": {"about": "Its own lines are of a hole in a supercell of 96 atoms of the bulk crystal, at the slab's calculated lattice. The scales' crystals have lattices of their own, so even a pure metal's line can differ a little from the one that sets its scale.", "binding_energy_eV": {"Ru 3d5/2": {"r²SCAN": 279.99, "RPBE": 280.0, "PBEsol": 279.99}}, "clean_face's_work_function_eV": {"r²SCAN": 5.05, "RPBE": 4.87, "PBEsol": 5.17}, "work_function_with_the_species_in_r²SCAN_eV": 3.82}, "lines": [{"line": "Hf 4f7/2", "atom": "Hf1", "which_is": "Hf in Hf(OMe)4, bonded to 4 O, and to Ru of the surface", "atoms_like_it_with_itself": 1, "bond_lengths_ang": {"O": [1.92, 2.06, 2.1, 2.11], "surface Ru": [2.6]}, "height_over_the_clean_face's_outermost_heavy_atom_ang": 2.3, "binding_energy_eV": {"r²SCAN": 15.22, "RPBE": 15.12, "PBEsol": 15.0}, "shifts": [{"from": "free Hf(OMe)4's Hf bonded to 4 O", "eV": {"r²SCAN": -1.26, "RPBE": -1.26, "PBEsol": -1.03}, "initial-state_part_in_r²SCAN_eV": 1.51, "final-state_part_in_r²SCAN_eV": -2.77}], "in_r²SCAN": {"bader_charge_without_and_with_the_hole_e": [2.31, 2.15], "species'_gain_of_bader_electrons_with_the_hole": 0.98, "correction_for_the_hole's_images_already_included_eV": -0.01}}, {"line": "O 1s", "atom": "O2", "which_is": "O in Hf(OMe)4, bonded to C and Hf, and to Ru of the surface", "atoms_like_it_with_itself": 3, "bond_lengths_ang": {"C": [1.41], "Hf": [2.1], "surface Ru": [2.15]}, "height_over_the_clean_face's_outermost_heavy_atom_ang": 2.2, "binding_energy_eV": {"r²SCAN": 531.11, "RPBE": 531.12, "PBEsol": 531.26}, "shifts": [{"from": "free Hf(OMe)4's O bonded to C and Hf", "eV": {"r²SCAN": -0.73, "RPBE": -0.79, "PBEsol": -0.57}, "initial-state_part_in_r²SCAN_eV": 1.87, "final-state_part_in_r²SCAN_eV": -2.6}], "in_r²SCAN": {"bader_charge_without_and_with_the_hole_e": [-1.19, -0.74], "species'_gain_of_bader_electrons_with_the_hole": 0.55, "range_of_the_like_atoms'_initial-state_shifts_from_this_one_eV": [-0.05, 0.25], "correction_for_the_hole's_images_already_included_eV": -0.02}}, {"line": "C 1s", "atom": "C3", "which_is": "C in Hf(OMe)4, bonded to 3 H and O", "atoms_like_it_with_itself": 4, "bond_lengths_ang": {"H": [1.09, 1.09, 1.09], "O": [1.4]}, "height_over_the_clean_face's_outermost_heavy_atom_ang": 4.8, "doubt": "With a hole in every cell the work function is under 2 eV, so the species probably draws too many electrons. In one such test, putting the holes twice as far apart cut those by 30%, and the line by 0.11 eV. The hole draws much of an electron from the slab, although it lies over 4 Å above the surface. That state may be weak in a spectrum, whose main line would then lie higher.", "binding_energy_eV": {"r²SCAN": 286.65, "RPBE": 286.68, "PBEsol": 286.55}, "shifts": [{"from": "free Hf(OMe)4's C bonded to 3 H and O", "eV": {"r²SCAN": -0.28, "RPBE": -0.33, "PBEsol": -0.21}, "initial-state_part_in_r²SCAN_eV": 1.17, "final-state_part_in_r²SCAN_eV": -1.45}], "in_r²SCAN": {"bader_charge_without_and_with_the_hole_e": [0.55, -0.56], "species'_gain_of_bader_electrons_with_the_hole": 0.6, "range_of_the_like_atoms'_initial-state_shifts_from_this_one_eV": [0.0, 0.36], "correction_for_the_hole's_images_already_included_eV": -0.24}}, {"line": "O 1s", "atom": "O4", "which_is": "O in Hf(OMe)4, bonded to C and Hf", "atoms_like_it_with_itself": 1, "bond_lengths_ang": {"C": [1.4], "Hf": [1.92]}, "height_over_the_clean_face's_outermost_heavy_atom_ang": 3.9, "doubt": "With a hole in every cell the work function is under 2 eV, so the species probably draws too many electrons. In one such test, putting the holes twice as far apart cut those by 30%, and the line by 0.11 eV.", "binding_energy_eV": {"r²SCAN": 531.32, "RPBE": 531.32, "PBEsol": 531.4}, "shifts": [{"from": "free Hf(OMe)4's O bonded to C and Hf", "eV": {"r²SCAN": -0.52, "RPBE": -0.58, "PBEsol": -0.43}, "initial-state_part_in_r²SCAN_eV": 1.32, "final-state_part_in_r²SCAN_eV": -1.84}], "in_r²SCAN": {"bader_charge_without_and_with_the_hole_e": [-1.23, -0.72], "species'_gain_of_bader_electrons_with_the_hole": 0.64, "correction_for_the_hole's_images_already_included_eV": -0.14}}, {"line": "Ru 3d5/2", "atom": "Ru5", "which_is": "surface Ru bonded to 9 Ru, and to O of the species", "atoms_like_it_with_itself": 3, "bond_lengths_ang": {"Ru": "2.63 to 2.76", "species O": [2.15]}, "height_over_the_clean_face's_outermost_heavy_atom_ang": 0.1, "binding_energy_eV": {"r²SCAN": 279.89, "RPBE": 279.89, "PBEsol": 279.92}, "shifts": [{"from": "the substrate's own line", "eV": {"r²SCAN": -0.1, "RPBE": -0.1, "PBEsol": -0.07}, "initial-state_part_in_r²SCAN_eV": -0.04, "final-state_part_in_r²SCAN_eV": -0.06}], "in_r²SCAN": {"bader_charge_without_and_with_the_hole_e": [0.16, -0.13], "range_of_the_like_atoms'_initial-state_shifts_from_this_one_eV": [-0.09, 0.02], "correction_for_the_hole's_images_already_included_eV": 0.0}}, {"line": "Ru 3d5/2", "atom": "Ru6", "which_is": "surface Ru bonded to 9 Ru, and to Hf of the species", "atoms_like_it_with_itself": 1, "bond_lengths_ang": {"Ru": "2.54 to 2.89", "species Hf": [2.6]}, "height_over_the_clean_face's_outermost_heavy_atom_ang": -0.1, "binding_energy_eV": {"r²SCAN": 279.48, "RPBE": 279.5, "PBEsol": 279.49}, "shifts": [{"from": "the substrate's own line", "eV": {"r²SCAN": -0.51, "RPBE": -0.5, "PBEsol": -0.5}, "initial-state_part_in_r²SCAN_eV": -0.57, "final-state_part_in_r²SCAN_eV": 0.06}], "in_r²SCAN": {"bader_charge_without_and_with_the_hole_e": [-0.4, -0.65], "correction_for_the_hole's_images_already_included_eV": 0.0}}], "agreement_of_the_functionals": {"shifts_whose_sign_they_agree_on": 5, "shifts_whose_sign_they_disagree_on": 0, "other_shifts_within_0.1_eV_of_zero_in_one_or_more": 1, "their_mean_span": "0.13 eV, or 23% of the shifts' mean size"}, "clean_face's_top_atoms'_binding_energies_in_r²SCAN_eV": ["Ru bonded to 9 Ru, 0.0 Å deep: 279.65", "Ru bonded to 12 Ru, 2.0 Å deep: 280.16"], "structure": {"about": "In Å, with z along the outward normal. The atoms with lines are numbered, and the rest of the species and the slab's nearest atoms follow.", "cell_ang": [[10.788, 0.0, 0.0], [-5.394, 9.343, 0.0], [0.0, 0.0, 23.0]], "atoms": ["Hf1 0.00 0.00 0.00", "O2 -1.64 1.31 -0.14", "C3 -1.21 -1.84 2.42", "O4 -0.59 -0.89 1.59", "Ru5 -1.80 1.53 -2.26", "Ru6 -0.49 -0.86 -2.40", "H -0.64 -2.78 2.41", "H -1.26 -1.48 3.45", "H -2.22 -2.05 2.07", "C 3.05 -0.58 0.72", "O 1.95 -0.80 -0.15", "H 3.85 -1.29 0.49", "H 3.44 0.44 0.60", "H 2.73 -0.73 1.76", "C 0.85 3.00 0.48", "O 1.06 1.76 -0.16", "H -0.10 3.46 0.15", "H 1.68 3.69 0.25", "H 0.81 2.85 1.56", "C -2.70 1.69 0.71", "H -2.85 2.77 0.69", "H -3.64 1.21 0.39", "H -2.48 1.37 1.74", "Ru 2.24 -0.80 -2.26", "Ru 0.96 1.64 -2.31", "Ru -0.43 -2.36 -4.44", "Ru -1.79 0.00 -4.41", "Ru -0.45 3.93 -2.35", "Ru 0.92 0.00 -4.39", "Ru -1.78 -3.11 -2.35", "Ru -3.13 2.33 -4.39", "Ru -0.44 2.32 -4.38", "Ru -3.14 -0.81 -2.34", "Ru 0.90 -3.14 -2.35", "Ru 2.29 3.92 -2.36", "Ru -4.49 1.54 -2.34", "Ru -3.14 3.90 -2.34", "Ru -5.82 -0.79 -2.34", "Ru -7.15 1.57 -2.35", "Ru -1.79 6.21 -2.35"]}, "run_times": ["the ground state of a slab in VASP, in PBEsol and then RPBE and then r²SCAN (85 atoms): 1,962 s on 16 vCPUs (AMD EPYC).", "a core hole of a slab in VASP, in PBEsol and then RPBE and then r²SCAN, 6 runs (85 atoms): 1,713 to 3,168 s each on 16 vCPUs (AMD EPYC, Intel Xeon)."]}